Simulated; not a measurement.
{"formula": "IrSb3", "space_group": "Im-3", "property": "relaxed structure and ground state", "method": {"name": "LDA", "program": "dft", "in_general": "The crystal is relaxed with density functional theory in a plane-wave PAW code, using LDA, the local density approximation, with spin. DFT starts from a learned potential's guess (PET-MAD or PET-OMat) where that lies near the starting structure, and from the starting structure too where the guess goes far. A few collinear magnetic orders are tried wherever a moment survives, and the relaxation keeps the starting symmetry unless such an order lowers it. All this is at 0 K, for perfectly ordered crystals, without zero-point energy, spin–orbit coupling, a Hubbard U or long-range dispersion forces.", "caveats": ["Its PAW files were made for PBE, and in tests two programs' LDA formation energies typically differed by 0.01 eV per atom, and by 0.02 in oxides."]}, "structure": {"cell": {"a": 9.219}, "sites": [["Ir", "8c", 0.25, 0.25, 0.25], ["Sb", "24g", 0, 0.1538, 0.3399]], "relaxed_in": "LDA", "starting_structure": "a measured one from the Crystallography Open Database", "before_relaxation": {"space_group": "Im-3", "cell": {"a": 9.249}, "sites": [["Ir", "8c", 0.25, 0.25, 0.25], ["Sb", "24g", 0, 0.157, 0.343]]}}, "values": {"volume_Å3_per_atom": 24.49, "density_g_per_cm3": 9.45, "formation_energy_eV_per_atom": -0.342, "band_gap_eV": 0.18, "least_direct_gap_eV": 0.18, "magnetic_order": "none"}, "measured": ["Measured at an unlisted temperature: a = 9.249 Å (Kjekshus and Pedersen, Acta Crystallographica 14, 1065, 1961; COD 2310426). The relaxed volume is 1.0% smaller. In the measured cell, the relaxed fractional coordinates put every atom within 0.05 Å of its measured place."], "notes_on_the_results": {"notes": ["Relaxed IrSb₃: space group Im-3, 16 atoms in the primitive cell, 24.49 Å³ per atom, 9.45 g/cm³", "Neighbours: Ir has 6 Sb at 2.60 Å [octahedron, angles 85 to 95°]. Sb has 2 Ir at 2.60 Å and 2 Sb at 2.84 and 2.95 Å.", "Formation energy: −0.342 eV per atom, from fcc Ir (space group Fm-3m) and rhombohedral Sb (space group R-3m).", "Magnetism: no moments survive from a start with parallel spins.", "Band gap (LDA): 0.18 eV, direct, at Γ."]}, "run_times": {"this_calculation": ["LDA single point, 5 runs (16 atoms): from 4 s (32 k-points, light settings) to 9 s (128 k-points) on 4 vCPUs (AMD EPYC), summing to 31 s.", "LDA relaxation (16 atoms, 4×4×4 k-mesh, 5 steps): 8 s on 4 vCPUs (AMD EPYC).", "LDA single point with band energies, 4 runs (16 atoms, 4×4×4 k-mesh): from 5 s (bands at 2 k-points) to 10 s (bands at 23 k-points) on 4 vCPUs (AMD EPYC), summing to 25 s.", "Together these used 4.3 vCPU-minutes."]}}